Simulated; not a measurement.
{"subject": "rutile GeO₂ with H on 3.12% of the O sites (2.2×10²¹ cm⁻³)", "series": ["Dopants on 3.12% of the O sites of rutile GeO₂ (2.2×10²¹ cm⁻³)", "H on O in rutile GeO₂"], "host": {"name": "rutile GeO₂", "space_group": "P4_2/mnm", "conventional_vectors_ang": {"a": [4.412, 0.0, 0.0], "b": [0.0, 4.412, 0.0], "c": [0.0, 0.0, 2.87]}, "about": "Its lattice was relaxed beforehand in our DFT code, with r²SCAN.", "conduction_edge_at": "Γ", "valence_edge_at": "Γ"}, "cell": {"about": "One neutral dopant in a periodic cell with the undoped lattice, so the dopants form an ordered array, all of them substitutional, with no pairs, clusters or compensating defects. It doesn't show whether so much can be dissolved, or how much of it would be active in a real sample. In particular, one neutral dopant can't form a negative DX centre by taking another's electron.", "formula": "Ge16O31H", "nearest_dopants_apart_ang": 8.5, "vectors_ang": [[4.412, 4.412, 5.74], [-4.412, 4.412, -5.74], [-4.412, 4.412, 5.74]]}, "structure": {"method": "r²SCAN in VASP 6.6.1 (our patched build), on a k-mesh of 3×3×3, through Γ, with our own optimiser. PBEsol first relaxed 6 starts with no symmetry in a cell of 72 atoms: the dopant on its site, with its neighbours moved out or in, with a bond broken in either of two ways, and shaken. r²SCAN then relaxed the lowest few there, each with the symmetry that it nearly had, and the best once more with no symmetry and a bond stretched. The lowest, and up to three others that might be lower at this concentration, were then relaxed in this cell. A form with less symmetry is taken only if it's lower by about 0.03 eV. In r²SCAN, a dopant whose valence differs from the replaced atom's began with a moment, and unless one is given lost it, or was lower without it. A hybrid's own relaxation, which wasn't run, might trap a carrier that this leaves free.", "site": "O site, beside 3 Ge", "point_group": "mm2", "keeps_the_site's_symmetry": true, "dopant's_move_ang": 0.12, "bonds_ang": ["Ge 1.841", "Ge 1.841", "Ge 2.179"], "the_replaced_atom's_bonds_ang": ["Ge 1.878", "Ge 1.878", "Ge 1.908"], "atoms_near_the_dopant_ang": ["H 0.000 0.000 0.000", "Ge 0.805 0.805 1.446", "Ge 0.805 0.805 -1.446", "Ge -1.541 -1.541 0.000", "O 1.648 1.648 0.000", "O -0.580 2.110 1.423", "O 2.110 -0.579 1.423", "O -0.580 2.110 -1.423", "O 2.110 -0.580 -1.423", "O -2.261 -0.554 1.410", "O -2.261 -0.554 -1.410", "O -0.554 -2.261 1.410", "O -0.554 -2.262 -1.410", "O -0.088 -0.088 -2.862", "O -0.088 -0.088 2.862", "O -2.790 1.643 0.000", "O 1.643 -2.790 0.000", "Ge 2.987 -1.441 0.000", "Ge -1.441 2.987 0.000", "Ge -1.424 -1.424 -2.864", "Ge -1.424 -1.424 2.864", "O 1.638 1.638 -2.888", "O 1.638 1.638 2.888", "O -2.819 -2.819 0.000", "Ge -3.646 0.784 1.433", "Ge 0.784 -3.646 1.433", "Ge 0.784 -3.646 -1.433", "Ge -3.646 0.784 -1.433"]}, "lattice_strain": {"method": "r²SCAN in VASP 6.6.1 (our patched build): the doped cell's stress, less the undoped cell's and corrected for the plane waves' cutoff and the forces left on its atoms, over the host's stiffness. This is the strain that would free the cell, to first order, averaged over the dopant's orientations. It includes the free carriers' own effect. The bands below are at the undoped lattice, and the gap's further change is the undoped host's under this strain, in r²SCAN.", "known_error": "Against measured lattices, for 17 dopants in Si, Ge, diamond, GaAs, GaSb and two oxides, the median error in the strain over the dopants' density was 0.25 Å³, or 9%, with every sign right, which passed our check. In those oxides, Nb's in SrTiO₃ was 1% too large, and Sn's in In₂O₃ 37% too small. It has no layered host.", "mean_linear_strain_percent": 0.483, "by_axis_percent": {"across c": 0.554, "along c": 0.341}, "linear_strain_over_the_dopants'_density_ang3": 2.16, "gap's_further_change_eV": -0.188}, "bands": {"method": "Each method is a self-consistent run in VASP 6.6.1 (our patched build) on the structure above, with a Gaussian smearing of 0.08 eV and no spin–orbit coupling. Our own script unfolds its orbitals by projecting them on the host's Bloch states. A doped cell's band edge is where most of the weight of the host's edge state has gone, so the dopant's own states may lie in the gap beyond it. Where the dopant splits degenerate states, an edge or valley is the mean of those that fold onto one k-point of the cell. Changes are from the same cell with no dopant, and an edge's own shift is against the mean potential at the cores of the host's atoms beyond the dopant's neighbours. A share on an atom is that of the weight within all the atoms' spheres. Carriers count as free where over half of their orbital (or 35%, if that gives a whole number of them) lies on the host's few states nearest the edge, or nearly all on its nearest dozen, and the edge itself holds some. Two filled orbitals that share one such state evenly count as one. The plane waves reach 430 eV, with the PAW files Ge_d_GW, H_GW and O_GW.", "known_error": "Which of a dopant's carriers are bound, and its own levels, weren't checked against measurements, and one dopant in a cell can't be a mixture of charge states. Mo on 6.25% of In₂O₃'s In sites has no free electrons here in HSE06, though measured Mo-doped films have 2 to 5×10²⁰ cm⁻³. In our tests on F in ZnO and Al in Si, a cutoff of 620 eV with finer grids moved the meta-GGAs' change of gap, Fermi level and mass by at most 1%. For Al in 54 atoms of Si, a finer k-mesh moved HSE06's by 3%, 1% and under 1%. The array's shape matters. For 147 dopants in two shapes of cell, scaled to one concentration, r²SCAN's change of gap differed by a median of 0.012 eV (28% of it), and for one in ten by over 0.04 eV, or more than its own size.", "HSE06, a screened hybrid": {"k_mesh": "2×2×2, shifted off Γ", "spin": "It was run without spin.", "outcome": "The run's coarse k-mesh counts 0.90 free electrons for each dopant, but our finer estimate is unreliable here, so they are given no number, Fermi level or mass.", "undoped_gap_eV": 3.719, "gap_change_eV": 0.331, "conduction_edge": {"shift_eV": 0.23, "weight_kept_percent": 93, "on_the_dopant_percent": 2.1}, "valence_edge": {"shift_eV": -0.101, "weight_kept_percent": 94, "on_the_dopant_percent": 0.0}}, "r²SCAN, a meta-GGA": {"k_mesh": "6×6×6, shifted off Γ", "spin": "It was run without spin.", "outcome": "The dopant mixes so strongly with the host's conduction band that its electrons are neither clearly free nor clearly bound, so they are given no number, Fermi level or mass.", "undoped_gap_eV": 2.453, "gap_change_eV": 0.445, "conduction_edge": {"shift_eV": 0.346, "weight_kept_percent": 92, "on_the_dopant_percent": 2.3}, "valence_edge": {"shift_eV": -0.099, "weight_kept_percent": 94, "on_the_dopant_percent": 0.0}}, "TASK, a meta-GGA made for band gaps": {"k_mesh": "6×6×6, shifted off Γ", "spin": "It was run without spin.", "outcome": "The dopant mixes so strongly with the host's conduction band that its electrons are neither clearly free nor clearly bound, so they are given no number, Fermi level or mass.", "undoped_gap_eV": 3.378, "gap_change_eV": 0.405, "conduction_edge": {"shift_eV": 0.309, "weight_kept_percent": 93, "on_the_dopant_percent": 1.9}, "valence_edge": {"shift_eV": -0.097, "weight_kept_percent": 94, "on_the_dopant_percent": 0.0}}, "LAK, a meta-GGA made for gaps and bonding": {"k_mesh": "6×6×6, shifted off Γ", "spin": "It was run without spin.", "outcome": "The dopant mixes so strongly with the host's conduction band that its electrons are neither clearly free nor clearly bound, so they are given no number, Fermi level or mass.", "undoped_gap_eV": 2.866, "gap_change_eV": 0.425, "conduction_edge": {"shift_eV": 0.328, "weight_kept_percent": 93, "on_the_dopant_percent": 2.1}, "valence_edge": {"shift_eV": -0.096, "weight_kept_percent": 94, "on_the_dopant_percent": 0.0}}, "agreement": "At the undoped lattice the gap widens in HSE06, r²SCAN, TASK and LAK."}, "run_times": ["PBEsol relaxation of a doped cell in VASP, 6 runs (72 atoms): 451 to 714 s each on 8 vCPUs (AMD EPYC).", "r²SCAN relaxation of a doped cell in VASP, 2 runs (72 atoms): 2,111 to 8,185 s each on 32 vCPUs (AMD EPYC, Intel Xeon).", "r²SCAN relaxation of a doped cell in VASP (48 atoms): 1,003 s on 16 vCPUs (Intel Xeon).", "r²SCAN bands of the doped cell in VASP (48 atoms): 1,035 s on 32 vCPUs (Intel Xeon).", "r²SCAN stress of the doped cell in VASP (48 atoms): 1,152 s on 32 vCPUs (AMD EPYC).", "r²SCAN stress of the undoped cell in VASP (48 atoms): 935 s on 32 vCPUs (AMD EPYC).", "r²SCAN bands of the undoped cell in VASP (48 atoms): 653 s on 32 vCPUs (AMD EPYC).", "r²SCAN bands of the undoped cell with carriers in a uniform background in VASP (48 atoms): 433 s on 32 vCPUs (Intel Xeon).", "TASK bands of the doped cell in VASP (48 atoms): 1,172 s on 32 vCPUs (AMD EPYC).", "TASK bands of the undoped cell in VASP (48 atoms): 909 s on 32 vCPUs (AMD EPYC).", "LAK bands of the doped cell in VASP (48 atoms): 878 s on 32 vCPUs (AMD EPYC).", "LAK bands of the undoped cell in VASP (48 atoms): 522 s on 32 vCPUs (AMD EPYC).", "LAK bands of the undoped cell with carriers in a uniform background in VASP (48 atoms): 437 s on 32 vCPUs (Intel Xeon).", "HSE06 bands of the doped cell in VASP (48 atoms): 2,112 s on 32 vCPUs (AMD EPYC).", "HSE06 bands of the undoped cell in VASP (48 atoms): 1,216 s on 32 vCPUs (AMD EPYC).", "HSE06 bands of the undoped cell with carriers in a uniform background in VASP (48 atoms): 1,345 s on 32 vCPUs (Intel Xeon)."]}